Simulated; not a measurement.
{"formula": "PtTi4S8", "space_group": "C2/m", "property": "surface energy and work function", "of": {"face": "(3 1 -2)", "termination": "half a plane of Pt, with 2 S at 0.14 Å beneath it as cut"}, "method": {"name": "r²SCAN on a slab", "program": "dft", "known_error": "In our r²SCAN tests, work functions were 0.2 eV too low on average and up to 0.7 (37 faces of 16 crystals), and five elements' mean surface energies within 21% of measurement; compounds' are untested."}, "notes": ["The surface stress is rough: in our test on one face of a metal, it went from 0.8 to 1.9 N/m with the mesh and the thickness.", "The cut leaves half of one plane on each side, and a face that ends in a whole plane can have very different values.", "The cut breaks 5.5 Ti–S (2.41 to 2.45 Å), 4.1 Pt–S (2.46 to 2.48 Å) and 1.4 Pt–Ti (3.01 Å) bonds per nm², for the two new faces together.", "The slab is bare and stoichiometric. A learned potential (PET-OMat) chose its cut and starting positions, from which r²SCAN relaxed it. A reconstruction may have been missed, and no other thickness was tried.", "The values leave out spin–orbit coupling."], "caution": "Some of these results are doubtful; see the notes after them.", "values": {"surface_energy_J_per_m2": 0.39, "work_function_eV": 5.25, "tensile_surface_stress_averaged_over_directions_N_per_m": 0.2, "outer_atoms_move_out_from_slab_middle_A": {"Pt": -0.4}}, "structure": {"cell": {"a": 11.62, "b": 6.881, "c": 8.194, "beta": 133.85}, "sites": [["Pt", "2a", 0, 0, 0], ["Ti", "4h", 0, 0.2598, 0.5], ["Ti", "4i", 0.2606, 0, 0.0036], ["S", "4i", 0.0308, 0, 0.3284], ["S", "4i", 0.4592, 0, 0.6686], ["S", "8j", 0.212, 0.2477, 0.1713]], "relaxed_in": "r²SCAN", "starting_structure": "a guess, made by putting other elements into another crystal's structure, and relaxing or resizing it with learned potentials", "slab": {"atoms": 104, "thickness_A": 12.9, "surface_cell": {"a": 10.84, "b": 13.68, "gamma": 80.7}}}, "ground_state": {"method": "r²SCAN", "program": "dft", "energy_above_hull_meV_per_atom": 37, "magnetic_order": "none"}, "notes_on_the_results": {"notes": ["Relaxing moves Pt atoms by up to 1.8 Å, so the values are of a face that has rearranged, and may no longer end as it was cut.", "The atoms of so soft a crystal can stay where the learned potential left them, with forces under the limit, so the outer atoms' moves are unsure.", "Another cut of this face gives 0.38 J/m², as the mean of its two sides."]}, "run_times": {"this_property": ["The learned potential PET-OMat, first guess at the structure, which DFT may not use (13 atoms): 13 s on 4 vCPUs (AMD EPYC).", "The learned potential PET-OMat, screening and relaxations of candidate slabs, 3 runs (at most 112 atoms): from 65 s (1 face) to 6.1 min (13 faces) on 16 vCPUs, summing to 8.6 min.", "r²SCAN relaxation in a fixed cell, 4 runs (cell with vacuum): from 34 s (26 atoms, 36 k-points, 6 steps) to 8.1 min (104 atoms, 12 k-points, 8 steps) on 16 vCPUs, summing to 13 min.", "r²SCAN single point, 8 runs: from 17 s (26 atoms, 64 k-points, cell with vacuum) to 2.3 min (52 atoms, 40 k-points, cell with vacuum) on 16 vCPUs, summing to 8.6 min.", "Together these used 7.9 vCPU-hours.", "These runs were for 4 cuts of its faces together."]}}